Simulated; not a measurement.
{"material": "amorphous Ga₂Hf₂O₇ on GaAs", "family": "amorphous insulators on silicon, germanium and other cubic channels", "design": {"channel": "GaAs", "host": "Ga", "guest": "Hf", "share": 0.5, "nitrogen": 0}, "what": "one cell of amorphous Ga₂Hf₂O₇", "formula": "Ga20Hf20O70", "method": "Quenched from the melt with the learned potential PET-MAD, which also gave the vibrations, and relaxed with its cell in r²SCAN (our DFT code). The gap with vibrations is from one snapshot, so its difference from the gap at rest is noisy. A gap is at Γ. It passes over one filled level for every 20 anions, and up to as many empty ones that are spread over fewer than ten atoms. The optical permittivity is from r²SCAN in VASP.", "check_against_measurements": {"summary": "This method failed its check, against internal photoemission from one group on 12 channels and photoemission from seven groups on silicon. Between channels, a change in the insulator's conduction edge over the channel's valence edge was 0.68 eV off (root mean square), where 0.5 was allowed and predicting no change gives 0.70. A change of insulator was 0.69 eV off for electrons, against 0.64, and 0.87 for holes, against 0.92. Without silica, both were about twice as far off as predicting no change. Against internal photoemission, the conduction edges of insulators other than silica lay 0.5 eV too low on silicon, on average, and 0.5 eV too high on germanium. Barriers for holes were 0.7 eV too high on average, and Al₂O₃'s and HfO₂'s on silicon 0.9 to 2.3 eV too high. Nine of the alloy channels weren't compared, SiGe among them. The channel's gap, which the barrier for electrons subtracts, is unchecked, as are the density, the permittivity and the bonds.", "properties": {}}, "caveats": ["By our own rule, a cell is partly crystallised if its cations' strongest Bragg peak is over half a perfect crystal's. Glassy ones have 0.15 to 0.4 of it, and some lie between.", "The hybrid's gaps of these glasses can miss those of real films by about 2 eV either way. Silica's is 9.9 eV against a measured 8.9 (Afanas'ev and Stesmans, 2000)."], "quench_ps": 14.1, "partly_crystallised": false, "density_g_cm3": 7.184, "optical_permittivity_zz": 3.744, "gap_ev": {"r2scan": 3.813, "hse06": 4.907, "dielectric_dependent_pbe0": 5.817, "dielectric_dependent_pbe0_with_vibrations": 5.587}, "cations": {"Ga": {"anions_around": 4.25, "median_bond_angstrom": 1.86}, "Hf": {"anions_around": 6.25, "median_bond_angstrom": 2.106}}, "largest_force_left_ev_angstrom": 0.046, "structure_from_learned_potential": {"lattice_angstrom": [[11.254, 0.0, 0.0], [0.0, 11.254, 0.0], [0.0, 0.0, 11.254]], "sites_fractional": [["O", 0.6497, 0.9341, 0.2036], ["O", 0.36, 0.1907, 0.6623], ["O", 0.5367, 0.109, 0.4802], ["O", 0.0404, 0.6823, 0.365], ["O", 0.4861, 0.9301, 0.6892], ["Ga", 0.5668, 0.6425, 0.7158], ["O", 0.7093, 0.1781, 0.3031], ["O", 0.3159, 0.4102, 0.2594], ["O", 0.2352, 0.9027, 0.2797], ["Hf", 0.2708, 0.5002, 0.1102], ["O", 0.5766, 0.9117, 0.9646], ["Ga", 0.0329, 0.3158, 0.1566], ["O", 0.899, 0.6176, 0.03], ["O", 0.2478, 0.6377, 0.2235], ["Ga", 0.7022, 0.4292, 0.5855], ["O", 0.7557, 0.698, 0.4199], ["Ga", 0.1966, 0.646, 0.379], ["Hf", 0.7472, 0.3578, 0.2986], ["Ga", 0.0359, 0.3165, 0.8745], ["Hf", 0.3302, 0.829, 0.6988], ["Ga", 0.7747, 0.5531, 0.1147], ["O", 0.4779, 0.2246, 0.2444], ["O", 0.6114, 0.1419, 0.0566], ["Ga", 0.9055, 0.9847, 0.8746], ["O", 0.4077, 0.5743, 0.0155], ["O", 0.5197, 0.8996, 0.3763], ["O", 0.4197, 0.0335, 0.1814], ["O", 0.4131, 0.7782, 0.8546], ["O", 0.571, 0.5701, 0.8623], ["O", 0.902, 0.662, 0.5878], ["O", 0.0481, 0.1211, 0.547], ["Ga", 0.4489, 0.4617, 0.8949], ["O", 0.6332, 0.0886, 0.7274], ["O", 0.8102, 0.4125, 0.461], ["O", 0.7998, 0.1104, 0.8826], ["O", 0.3745, 0.4368, 0.7563], ["Hf", 0.7568, 0.2273, 0.7452], ["Hf", 0.9006, 0.0119, 0.5491], ["Hf", 0.9106, 0.5695, 0.4229], ["O", 0.9967, 0.7321, 0.8467], ["Hf", 0.4364, 0.1946, 0.0691], ["O", 0.1111, 0.4386, 0.0933], ["O", 0.8431, 0.7962, 0.2302], ["O", 0.4323, 0.6883, 0.6318], ["O", 0.5954, 0.5473, 0.5813], ["Hf", 0.2073, 0.0678, 0.9116], ["O", 0.232, 0.9921, 0.7472], ["Ga", 0.2704, 0.3207, 0.7303], ["Hf", 0.2068, 0.3499, 0.42], ["O", 0.6966, 0.316, 0.8826], ["O", 0.0493, 0.8171, 0.1396], ["O", 0.046, 0.0298, 0.9325], ["O", 0.596, 0.4321, 0.348], ["Hf", 0.2243, 0.0917, 0.5841], ["Ga", 0.0399, 0.5967, 0.9265], ["O", 0.9581, 0.2364, 0.7543], ["Hf", 0.5163, 0.7097, 0.982], ["Hf", 0.6485, 0.7651, 0.286], ["Ga", 0.4582, 0.3633, 0.3189], ["O", 0.6864, 0.7467, 0.7162], ["O", 0.1796, 0.6436, 0.0051], ["O", 0.0357, 0.4273, 0.4527], ["Hf", 0.0126, 0.7726, 0.6804], ["Hf", 0.7699, 0.2386, 0.0203], ["O", 0.9066, 0.2731, 0.2512], ["Hf", 0.2189, 0.7795, 0.1108], ["O", 0.9536, 0.2805, 0.0127], ["O", 0.399, 0.3556, 0.0118], ["O", 0.1667, 0.3044, 0.5985], ["Hf", 0.9641, 0.2999, 0.5861], ["Ga", 0.7084, 0.9812, 0.0568], ["O", 0.7331, 0.921, 0.55], ["O", 0.0619, 0.4684, 0.8345], ["Ga", 0.4216, 0.9384, 0.0475], ["O", 0.8215, 0.8808, 0.9764], ["O", 0.3039, 0.9418, 0.5353], ["O", 0.2514, 0.1538, 0.0826], ["Ga", 0.5954, 0.9981, 0.5886], ["Ga", 0.4832, 0.2423, 0.5669], ["Hf", 0.211, 0.0928, 0.2493], ["Ga", 0.9021, 0.7776, 0.0738], ["Ga", 0.535, 0.0051, 0.8278], ["Ga", 0.7539, 0.7545, 0.5734], ["O", 0.864, 0.9934, 0.371], ["O", 0.9269, 0.9343, 0.7167], ["O", 0.4162, 0.0763, 0.9232], ["O", 0.1804, 0.7437, 0.6691], ["Ga", 0.8763, 0.1102, 0.2591], ["O", 0.7265, 0.3939, 0.1158], ["O", 0.6562, 0.6724, 0.1194], ["Hf", 0.437, 0.5868, 0.482], ["O", 0.8303, 0.3933, 0.6796], ["O", 0.8306, 0.0822, 0.1071], ["O", 0.0436, 0.0372, 0.2514], ["O", 0.8289, 0.1779, 0.5695], ["Ga", 0.3568, 0.8759, 0.3924], ["O", 0.4045, 0.3575, 0.4771], ["O", 0.6162, 0.3005, 0.6346], ["O", 0.0078, 0.8728, 0.5006], ["O", 0.2599, 0.5194, 0.4588], ["Hf", 0.9892, 0.8678, 0.3152], ["O", 0.3194, 0.7282, 0.4429], ["O", 0.2661, 0.1552, 0.4147], ["Hf", 0.565, 0.0669, 0.2981], ["O", 0.5223, 0.6594, 0.3509], ["O", 0.2603, 0.9205, 0.0075], ["O", 0.8405, 0.5247, 0.265], ["O", 0.1882, 0.2436, 0.8502], ["O", 0.4192, 0.7867, 0.1127], ["O", 0.1361, 0.2616, 0.2735]]}, "structure_after_r2scan": {"lattice_angstrom": [[11.035, 0.312, 0.046], [0.312, 11.413, -0.133], [0.046, -0.133, 11.177]], "sites_fractional": [["O", 0.6531, 0.9412, 0.2043], ["O", 0.3609, 0.182, 0.6691], ["O", 0.542, 0.1053, 0.4844], ["O", 0.0405, 0.6785, 0.3593], ["O", 0.4852, 0.935, 0.6975], ["Ga", 0.5529, 0.6602, 0.722], ["O", 0.7004, 0.1929, 0.3045], ["O", 0.3088, 0.404, 0.2485], ["O", 0.2277, 0.9003, 0.2773], ["Hf", 0.2804, 0.4867, 0.0926], ["O", 0.5764, 0.9156, 0.9646], ["Ga", 0.0339, 0.3168, 0.1569], ["O", 0.9095, 0.6161, 0.0301], ["O", 0.2518, 0.6308, 0.2063], ["Ga", 0.6944, 0.4346, 0.5908], ["O", 0.7605, 0.7045, 0.4227], ["Ga", 0.202, 0.638, 0.3633], ["Hf", 0.7408, 0.3683, 0.3054], ["Ga", 0.032, 0.3202, 0.8818], ["Hf", 0.3319, 0.834, 0.6991], ["Ga", 0.7864, 0.5523, 0.1156], ["O", 0.4673, 0.2191, 0.2472], ["O", 0.6031, 0.1406, 0.058], ["Ga", 0.9038, 0.9946, 0.878], ["O", 0.4398, 0.5518, 0.025], ["O", 0.5205, 0.9005, 0.3743], ["O", 0.4116, 0.0291, 0.1856], ["O", 0.4331, 0.7543, 0.8403], ["O", 0.5874, 0.5604, 0.8503], ["O", 0.9093, 0.6676, 0.592], ["O", 0.0441, 0.1248, 0.5483], ["Ga", 0.5005, 0.4263, 0.89], ["O", 0.628, 0.0957, 0.7285], ["O", 0.8087, 0.4183, 0.4664], ["O", 0.7937, 0.1249, 0.8847], ["O", 0.3891, 0.4177, 0.7682], ["Hf", 0.7454, 0.2354, 0.7473], ["Hf", 0.899, 0.0151, 0.5495], ["Hf", 0.9149, 0.5741, 0.4266], ["O", 0.9991, 0.7339, 0.8492], ["Hf", 0.4213, 0.1916, 0.0714], ["O", 0.1175, 0.4233, 0.0786], ["O", 0.8492, 0.7991, 0.2281], ["O", 0.4379, 0.7112, 0.6066], ["O", 0.5929, 0.5593, 0.5829], ["Hf", 0.2036, 0.0674, 0.9141], ["O", 0.2244, 0.9938, 0.746], ["Ga", 0.2731, 0.3181, 0.7418], ["Hf", 0.2064, 0.3507, 0.4251], ["O", 0.6495, 0.3186, 0.8922], ["O", 0.0543, 0.8159, 0.1314], ["O", 0.0405, 0.0373, 0.9429], ["O", 0.576, 0.4393, 0.3635], ["Hf", 0.2246, 0.0926, 0.5869], ["Ga", 0.0452, 0.5932, 0.9166], ["O", 0.9534, 0.2402, 0.761], ["Hf", 0.5287, 0.686, 0.983], ["Hf", 0.6575, 0.7746, 0.2849], ["Ga", 0.4488, 0.3585, 0.3218], ["O", 0.6823, 0.7506, 0.7218], ["O", 0.1931, 0.631, 0.9874], ["O", 0.0371, 0.4331, 0.4637], ["Hf", 0.0157, 0.7781, 0.6828], ["Hf", 0.7563, 0.2422, 0.0289], ["O", 0.901, 0.2772, 0.2503], ["Hf", 0.2256, 0.7686, 0.0945], ["O", 0.9388, 0.2913, 0.0153], ["O", 0.3972, 0.3469, 0.006], ["O", 0.1658, 0.3012, 0.6052], ["Hf", 0.9626, 0.2996, 0.5953], ["Ga", 0.7044, 0.9878, 0.0571], ["O", 0.7381, 0.92, 0.556], ["O", 0.0608, 0.4627, 0.8243], ["Ga", 0.4244, 0.9314, 0.0502], ["O", 0.8247, 0.89, 0.9757], ["O", 0.3047, 0.9367, 0.5365], ["O", 0.2376, 0.1525, 0.0854], ["Ga", 0.5933, 0.9952, 0.5942], ["Ga", 0.481, 0.2369, 0.5745], ["Hf", 0.2085, 0.0873, 0.2522], ["Ga", 0.9051, 0.7779, 0.0669], ["Ga", 0.536, 0.0125, 0.8327], ["Ga", 0.7532, 0.7558, 0.5806], ["O", 0.86, 0.9996, 0.3714], ["O", 0.9309, 0.9425, 0.7199], ["O", 0.4077, 0.0793, 0.9245], ["O", 0.1866, 0.7457, 0.6721], ["Ga", 0.8735, 0.1168, 0.2616], ["O", 0.7179, 0.4036, 0.1206], ["O", 0.6701, 0.679, 0.1139], ["Hf", 0.4518, 0.5966, 0.4638], ["O", 0.8177, 0.3948, 0.6916], ["O", 0.8239, 0.0912, 0.1085], ["O", 0.0379, 0.0397, 0.2499], ["O", 0.8224, 0.1818, 0.5789], ["Ga", 0.3553, 0.8732, 0.3887], ["O", 0.3918, 0.3313, 0.4746], ["O", 0.6079, 0.3094, 0.6354], ["O", 0.0123, 0.875, 0.4982], ["O", 0.2727, 0.5174, 0.4487], ["Hf", 0.9955, 0.8704, 0.3116], ["O", 0.3201, 0.7255, 0.421], ["O", 0.2643, 0.1405, 0.4164], ["Hf", 0.5622, 0.0703, 0.3022], ["O", 0.5373, 0.6661, 0.3352], ["O", 0.265, 0.913, 0.9957], ["O", 0.8421, 0.5227, 0.2686], ["O", 0.1854, 0.2401, 0.855], ["O", 0.4217, 0.7794, 0.105], ["O", 0.1329, 0.2623, 0.2811]]}, "run_times": ["r²SCAN and HSE06 on the channel's crystal in our DFT code (8 atoms): 46 s on 16 vCPUs (Intel Xeon).", "melt, quench and vibrations of the glass with PET-MAD, 6 runs (110 atoms): 1,076 to 1,685 s each on 4 vCPUs (Intel Xeon).", "r²SCAN relaxation of the glass in our DFT code, 6 runs (110 atoms): 216 to 539 s each on 16 vCPUs (AMD EPYC).", "levels of the glass in our DFT code, once with HSE06 and twice with dielectric-dependent PBE0, 6 runs (110 atoms): 463 to 854 s each on 16 vCPUs (AMD EPYC, Intel Xeon).", "melt and quench of the insulator on the channel with PET-MAD, 10 runs (243 atoms): 553 to 1,423 s each on 16 vCPUs (AMD EPYC, Intel Xeon).", "r²SCAN relaxation of the stack in our DFT code, 10 runs (243 atoms): 373 to 686 s each on 16 vCPUs (AMD EPYC, Intel Xeon)."]}